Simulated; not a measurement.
{"formula": "K2Cu5(OH)4Cl8·2H2O", "space_group": "Pc", "property": "effective masses", "method": {"name": "r²SCAN without spin–orbit coupling or phonons, as the bare bands' conductivity masses, averaged over each edge's carriers at 300 K", "program": "The DFT code and BoltzTraP2 26.3.1"}, "notes": ["A carrier's mass is the harmonic mean over directions.", "The distance to the next band is the least at one k-point, among the states within 0.1 eV of the edge.", "A density-of-states mass is that of one band with both spins which would hold as many carriers.", "The moments are held in their order, which a real crystal may have lost at 300 K. Another order, even of nearly the same energy, can halve or double a heavy mass.", "Values are capped at 50 mₑ. A heavier mass is only rough, and the interpolation's noise can make it far too light.", "Coordinates of k are in the reciprocal axes of the conventional cell.", "The remaining notes are on the crystal's structure and ground state.", "r²SCAN can choose the wrong magnetic order, or give one to a crystal that really has none."], "caution": "Some of these results are doubtful; see the notes after them.", "values": {"electron_mass_mₑ": 16, "electron_masses_by_direction_mₑ": {"at 2° from c": 6.2, "along b": "over 50", "at 2° from the normal to the bc plane": "over 50"}, "electron_density_of_states_mass_mₑ": 5.6, "effective_density_of_conduction_states_at_300_K_per_cm3": 3.4e+20, "conduction_bottom_at": "zone-boundary point k = (0.5, 0, 0)", "distance_to_the_next_conduction_band_of_its_spin_eV": 0.0, "distance_to_the_conduction_bottom_of_the_other_spin_eV": 0.19, "hole_mass_mₑ": 8.4, "hole_masses_by_direction_mₑ": {"along c": 4.7, "along b": 7.2, "normal to the bc plane": "over 50"}, "hole_density_of_states_mass_mₑ": 4.9, "effective_density_of_valence_states_at_300_K_per_cm3": 2.7e+20, "valence_top_at": "zone-boundary point k = (0.5, 0, 0)", "distance_to_the_next_valence_band_of_its_spin_eV": 0.0, "distance_to_the_valence_top_of_the_other_spin_eV": 0.02}, "structure": {"cell": {"a": 11.612, "b": 6.538, "c": 11.75, "beta": 91.72}, "sites": [["K", "2a", 0, 0.1396, 0], ["K", "2a", 0.1642, 0.3545, 0.6359], ["Cu", "2a", 0.3696, 0.242, 0.0128], ["Cu", "2a", 0.5723, 0.0946, 0.5548], ["Cu", "2a", 0.5834, 0.248, 0.8148], ["Cu", "2a", 0.6003, 0.4052, 0.0756], ["Cu", "2a", 0.8029, 0.2612, 0.6172], ["O", "2a", 0.0188, 0.3522, 0.2131], ["O", "2a", 0.1555, 0.1475, 0.4019], ["O", "2a", 0.4986, 0.3878, 0.9346], ["O", "2a", 0.5052, 0.1623, 0.1091], ["O", "2a", 0.6669, 0.3384, 0.5211], ["O", "2a", 0.673, 0.1164, 0.6961], ["H", "2a", 0.0465, 0.2484, 0.266], ["H", "2a", 0.1817, 0.2865, 0.3894], ["H", "2a", 0.2182, 0.0654, 0.3747], ["H", "2a", 0.4707, 0.4813, 0.4053], ["H", "2a", 0.483, 0.1497, 0.1881], ["H", "2a", 0.689, 0.3518, 0.4421], ["H", "2a", 0.7018, 0.014, 0.2253], ["H", "2a", 0.9448, 0.391, 0.2416], ["Cl", "2a", 0.2287, 0.3735, 0.9022], ["Cl", "2a", 0.2514, 0.1227, 0.142], ["Cl", "2a", 0.4466, 0.3482, 0.6817], ["Cl", "2a", 0.4564, 0.1096, 0.3946], ["Cl", "2a", 0.7152, 0.3879, 0.2353], ["Cl", "2a", 0.7221, 0.1509, 0.9483], ["Cl", "2a", 0.9215, 0.3756, 0.4863], ["Cl", "2a", 0.9394, 0.1296, 0.7293]], "relaxed_in": "r²SCAN", "starting_structure": "a measured one from the Crystallography Open Database"}, "ground_state": {"method": "r²SCAN", "program": "dft", "energy_above_hull_meV_per_atom": 0, "magnetic_order": "ferrimagnetic"}, "notes_on_the_results": {"notes": ["Electrons, whose edge lies at the zone-boundary point k = (0.5, 0, 0): 6.25 mₑ at 2° from c, 59 along b and 71 at 2° from the normal to the bc plane, with a harmonic mean of 15.7. Their density-of-states mass, that of one band with both spins which would hold as many carriers as all their valleys do, is 5.63 mₑ. At the edge's own wavevector, the next band of its spin lies 0.12 eV higher. Among the states within 0.1 eV of the edge, that vertical distance falls to zero. The other spin's edge lies about 0.19 eV higher.", "Holes, whose edge lies at the zone-boundary point k = (0.5, 0, 0): 4.65 mₑ along c, 7.22 along b and 520 normal to the bc plane, with a harmonic mean of 8.44. Their density-of-states mass, that of one band with both spins which would hold as many carriers as all their valleys do, is 4.91 mₑ. At the edge's own wavevector, the next band of its spin lies 0.11 eV lower. Among the states within 0.1 eV of the edge, that vertical distance falls to zero. The other spin's edge lies about 0.02 eV lower.", "The gap of these bands, 1.01 eV, is well under HSE06's, 2.99, but HSE06 can overstate the gaps of such compounds, so either may be the nearer.", "The remaining notes are on the crystal's structure and ground state.", "The crystal's relaxation began in space group P2_1/c with 58 atoms in the primitive cell, and didn't keep that symmetry.", "Without a U, the gap in r²SCAN of a compound with moments on an open d shell can be several times too narrow."], "on_the_method": {"known_error": "We have no test on magnets or on bands as narrow as its electrons' and holes', whose masses depend strongly on the functional, and whose real carriers often hop as small polarons."}}, "run_times": {"this_property": ["r²SCAN single point with band energies, 7 runs (58 atoms, 54 k-points, spin-polarised): from 1.8 min (bands at 21 k-points) to 7.7 min (bands at 160 k-points) on 16 vCPUs (AMD EPYC), summing to 39 min.", "BoltzTraP2, band interpolation and Boltzmann transport (58 atoms, 21 bands, 174 irreducible k-points): 4 s on 4 vCPUs (AMD EPYC).", "Together these used 10 vCPU-hours."]}}